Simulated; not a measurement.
{"formula": "CaMgF4", "space_group": "C2/c", "property": "spin–orbit splittings at the band edges", "method": {"name": "r²SCAN with spin–orbit coupling", "program": "dft", "known_error": "In our tests on 11 semiconductors with no atom heavier than tellurium, r²SCAN's split-off energies were typically 5% under the measured ones (in Carrier and Wei, arXiv:cond-mat/0403409), while its gaps are usually too narrow, and its spin splittings have had only one test against measurement (Sakano et al., arXiv:1205.3005)."}, "notes": ["The bands, and so the gap, were made self-consistent with spin–orbit coupling, with no atom moved.", "The crystal has an inversion, which with time reversal keeps every level twofold, so no band's spins are split.", "Coordinates of k are in the reciprocal axes of the conventional cell.", "The remaining notes are on the crystal's structure and ground state.", "The gap of a halide in r²SCAN is typically 25 to 35% too narrow, by our tests."], "caution": "The crystal's structure or ground state is in some doubt; see the notes after the results.", "structure": {"cell": {"a": 6.907, "b": 10.84, "c": 5.081, "beta": 129.5}, "sites": [["Ca", "4e", 0, 0.1375, 0.25], ["Mg", "4e", 0, 0.5882, 0.25], ["F", "8f", 0.1494, 0.2907, 0.6493], ["F", "8f", 0.238, 0.4711, 0.2339]], "relaxed_in": "r²SCAN", "starting_structure": "a calculated one from the Alexandria database"}, "values": {"r²SCAN_gap_without_the_coupling_eV": 7.9, "r²SCAN_gap_with_the_coupling_eV": 7.9, "valence_top_at": "zone-boundary point k = (0, 1, 0)", "conduction_bottom_at": "Γ", "valence_spin_splitting_meV": 0, "valence_spin_splitting_coefficient_α_eV_Å": 0, "conduction_spin_splitting_meV": 0, "conduction_spin_splitting_coefficient_α_eV_Å": 0}, "ground_state": {"method": "r²SCAN", "program": "dft", "energy_above_hull_meV_per_atom": 36, "magnetic_order": "none"}, "notes_on_the_results": {"notes": ["Without the coupling, neither edge is a threefold level that lies clear of the other bands, so no split-off energy is given.", "The remaining notes are on the crystal's structure and ground state.", "Learned potentials relaxed some other structures of this formula and put them higher, and DFT didn't calculate them, so one may still be lower."]}, "run_times": {"this_property": ["r²SCAN+SOC single point with band energies (12 atoms, 75 k-points, with a search for the band edges over many further k-points): 13 s on 16 vCPUs (AMD EPYC)."]}}